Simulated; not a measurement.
{"formula": "BaGaAlSe4", "space_group": "P4/nbm", "property": "large polarons", "method": {"name": "r²SCAN+rVV10, by Fröhlich's model and Feynman's solution of it, from the band masses, the Born charges and the vibrations at Γ, with the response to a field in r²SCAN", "program": "dft", "known_error": "In our tests on six simple semiconductors and halides, the electrons' coupling lay within 20% of the value that follows from measurements in five (listed by Devreese, arXiv:cond-mat/0004497) and was half of it in CuCl (whose measured phonon we took from memory), and holes, edges of d or f bands and compounds of Pb, Bi or Po weren't tested."}, "notes": ["Spin–orbit coupling is left out. Where an edge is made of the levels of Se, other than s levels, it can change that carrier's mass severalfold, and the other values change with the mass.", "Masses are in electron masses, at the polar phonons' energy from each band edge, and α is the Fröhlich coupling. The model leaves out short-range forces, which can trap a carrier whatever its α.", "The remaining notes are on the crystal's structure and ground state.", "The gap in r²SCAN+rVV10 is typically 20 to 30% too narrow, by our tests."], "structure": {"origin_choice": 2, "cell": {"a": 8.032, "c": 6.203}, "sites": [["Ba", "2a", 0.25, 0.25, 0], ["Ga", "2d", 0.75, 0.25, 0.5], ["Al", "2c", 0.75, 0.25, 0], ["Se", "8m", 0.0876, 0.9124, 0.2482]], "relaxed_in": "r²SCAN+rVV10", "starting_structure": "a calculated one, made by putting other elements into a structure from the Materials Project or the Crystallography Open Database and relaxing it with the learned potential PET-OMat"}, "values": {"electron_frohlich_coupling": 1.08, "electron_polaron_binding_meV": 27, "electron_polaron_mass_m_e": 0.4, "hole_frohlich_coupling": 1.97, "hole_polaron_binding_meV": 50, "hole_polaron_mass_m_e": 1.5, "mean_longitudinal_polar_phonon_meV": 25}, "ground_state": {"method": "r²SCAN+rVV10", "program": "dft", "energy_above_hull_meV_per_atom": 6, "magnetic_order": "none"}, "notes_on_the_results": {"notes": ["ε∞ is 5.18 and ε₀ is 8.59, and 1/ε∞ − 1/ε₀, as a mean over directions, is 0.0764. The longitudinal polar modes that screen most lie between 11 and 45 meV. One mean stands for them only roughly.", "Electrons, at Z: the conductivity mass is 0.33, and α uses ⟨√m⟩² = 0.34. Summed over the polar modes, α is 1.08, and with a mean phonon of 25 meV the length √(ħ/2mω) is 21.4 Å. The polaron is bound by 27.0 meV, and its mass is 0.40.", "Holes, at Γ: the conductivity mass is 0.98, and α uses ⟨√m⟩² = 1.1, over 2 bands. Summed over the polar modes, α is 1.97, and with a mean phonon of 25 meV the length √(ħ/2mω) is 11.7 Å. The polaron is bound by 50.0 meV, and its mass is 1.5. With the band's anisotropy, the coupling is taken to add to the polaron's mass as α = 2.19 would in a round band. The bands' mixing, which is left out, would make the polaron heavier. By direction and band, the masses run from about 0.25 to 9.8 or more, so one mass stands for them only roughly."]}, "run_times": {"this_property": ["r²SCAN+rVV10 finite-difference Γ-point phonons with their ground state (14 atoms, 48 k-points): 61 s on 16 vCPUs (AMD EPYC).", "r²SCAN DFPT permittivity and Born charges with their ground state (14 atoms, 48 k-points, further k-points of its own for the field's response): 17 s on 16 vCPUs (AMD EPYC).", "r²SCAN+rVV10 single point with band energies, 2 runs (14 atoms, 24 k-points, bands at 49 k-points): 10 to 13 s each on 16 vCPUs (AMD EPYC).", "Together these used 27 vCPU-minutes."]}}